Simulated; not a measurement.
{"formula": "AgSO3", "space_group": "P2_1/c", "property": "effective masses", "method": {"name": "r²SCAN without spin–orbit coupling or phonons, as the bare bands' conductivity masses, averaged over each edge's carriers at 300 K", "program": "The DFT code and BoltzTraP2 26.3.1", "known_error": "We have no test on bands as narrow as its holes', whose masses depend strongly on the functional, and whose real carriers often hop as small polarons, while in our tests the electrons' masses of 12 semiconductors were 8% off HSE06's."}, "notes": ["A carrier's mass is the harmonic mean over directions.", "The distance to the next band is the least at one k-point, among the states within 0.1 eV of the edge.", "Coordinates of k are in the reciprocal axes of the conventional cell.", "The remaining notes are on the crystal's structure and ground state.", "r²SCAN puts Cu's and Ag's filled d levels too high, so such a compound's gap is typically 0.8 to 1.5 eV too narrow, and can close."], "caution": "Some of these results are doubtful; see the notes after them.", "values": {"electron_mass_mₑ": 1.3, "electron_masses_by_direction_mₑ": {"at 3° from [10−1]": 0.71, "at 23° from the normal to the bc plane": 2.1, "along b": 2.7}, "electron_density_of_states_mass_mₑ": 2.3, "effective_density_of_conduction_states_at_300_K_per_cm3": 8.5e+19, "conduction_bottom_at": "near k = (0, 0.14, 0)", "distance_to_the_next_conduction_band_eV": 0.62, "hole_mass_mₑ": 6.1, "hole_masses_by_direction_mₑ": {"at 3° from the normal to the bc plane": 4.7, "along b": 5.0, "at 3° from c": 13}, "hole_density_of_states_mass_mₑ": 10, "effective_density_of_valence_states_at_300_K_per_cm3": 8.2e+20, "valence_top_at": "near k = (0.15, 0, −0.46)", "distance_to_the_next_valence_band_eV": 0.0}, "structure": {"cell": {"a": 5.707, "b": 6.04, "c": 10.19, "beta": 119.96}, "sites": [["Ag", "4e", 0.1984, 0.1162, 0.2559], ["S", "4e", 0.1527, 0.6215, 0.0663], ["O", "4e", 0.0068, 0.7798, 0.1092], ["O", "4e", 0.2373, 0.7116, 0.9638], ["O", "4e", 0.3629, 0.4958, 0.1937]], "relaxed_in": "r²SCAN", "starting_structure": "a calculated one from the Alexandria database"}, "ground_state": {"method": "r²SCAN", "program": "dft", "energy_above_hull_meV_per_atom": 62, "magnetic_order": "none"}, "notes_on_the_results": {"notes": ["HSE06 puts the conduction bottom at Γ, so the electrons' masses may differ from these.", "HSE06 puts the valence top at zone-boundary point k = (0, 0.5, 0), so the holes' masses may differ from these."]}, "run_times": {"this_property": ["r²SCAN single point with band energies, 5 runs (20 atoms, 36 k-points): from 8 s (bands at 57 k-points) to 23 s (bands at 320 k-points) on 16 vCPUs (AMD EPYC), summing to 93 s.", "r²SCAN single point with band energies, 2 runs (20 atoms, 36 k-points): 9 s (bands at 2 k-points) and 11 s (bands at 12 k-points) on 4 vCPUs (AMD EPYC).", "BoltzTraP2, band interpolation and Boltzmann transport (20 atoms, 8 bands, 581 irreducible k-points): 22 s on 4 vCPUs (Intel Xeon).", "Together these used 28 vCPU-minutes."]}}